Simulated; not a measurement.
{"formula": "CsGd(SO4)2", "space_group": "P-3", "property": "magnetocrystalline anisotropy and orbital moments", "method": {"name": "r²SCAN with spin–orbit coupling, in the projected form, by second variation, and then self-consistently", "program": "dft", "known_error": "On insulators of Gd and Eu in our tests, the results that passed our checks missed the measured anisotropy by up to 0.4 meV for each such atom. r²SCAN has no unique form for spins that can tilt. On 60 random magnets with small cells, in the DFT code but with older PAW data and coarser k-meshes, the spin–orbit part in its multicollinear form, which we trust less, differed from the projected form's by a median of 21%, and had the other sign for 6."}, "notes": ["These values belong to the calculated collinear order, which may well not be the real one, and another order would have others.", "A half-filled f shell has next to no orbital moment, so its own anisotropy is small. In our tests on gadolinium and on compounds of it and of europium, the results that passed our checks missed the measured anisotropy by up to 0.4 meV for each such atom in insulators, in r²SCAN, and by up to 1.8 in metals, in PBEsol.", "The anisotropy is for 0 K, and includes the dipolar energy. We haven't tested the orbital moments against measurements.", "The remaining notes are on the crystal's structure and ground state.", "The gap in r²SCAN is typically 20 to 30% too narrow, by our tests.", "r²SCAN can choose the wrong magnetic order, or give one to a crystal that really has none."], "caution": "Some of these results are doubtful; see the notes after them.", "values": {"anisotropy_constant_MJ_per_m3": -0.045, "anisotropy_energy_meV_per_magnetic_atom": -0.061, "easy_plane_at_right_angles_to": "c", "direction_is_clear_of_the_known_error": false, "spin_magnetisation_T": 0.37, "orbital_moments_μB": {"spins along c": {"Gd": 0.016}, "spins along a": {"Gd": 0.016}}}, "structure": {"cell": {"a": 5.361, "c": 8.753}, "sites": [["Cs", "1a", 0, 0, 0], ["Gd", "1b", 0, 0, 0.5], ["S", "2d", "1/3", "2/3", 0.2812], ["O", "2d", "1/3", "2/3", 0.1156], ["O", "6g", 0.1145, 0.3798, 0.3415]], "relaxed_in": "r²SCAN", "starting_structure": "a guess, made by putting other elements into another crystal's structure, and relaxing or resizing it with learned potentials"}, "ground_state": {"method": "r²SCAN", "program": "dft", "energy_above_hull_meV_per_atom": 0, "magnetic_order": "ferromagnetic", "kind_of_order_is_decided_in_this_method": false}, "notes_on_the_results": {"notes": ["Spin–orbit coupling is added to the collinear state by second variation, and then self-consistently. In r²SCAN the spin moments within atomic spheres are Gd 6.86 μB. Without spin–orbit coupling, and on a rough k-mesh, the gap is about 4.7 eV. With the coupling, the narrowest in the self-consistent runs is 4.53 eV.", "The spins come out lying in the plane at right angles to c. Along c they cost 0.061 meV per magnetic atom more, so K = −0.045 MJ/m³. K is less than semilocal functionals can miss by for half-filled f shells, so which direction is easier isn't settled.", "In meV per magnetic atom, the energy along a less that along c is made of +0.002 from spin–orbit coupling in second variation, +0.002 from making it self-consistent and −0.065 from the dipolar fields between the atoms (without a sample's shape). Half the change in each element's spin–orbit energy is Cs +0.001, Gd +0.013, S −0.002, O −0.007. That splits what two elements cause together equally between them, and would add up to the first part if second order were exact. Here the shares add up to +0.006, which is far from it, so they are at best a rough guide to which element causes the anisotropy.", "Orbital moments are means over a site's atoms, projected on orthogonalised (Löwdin) atomic orbitals, in second variation, and positive where parallel to the atom's spin.", "The anisotropy field 2|K|/M would be 0.300 T, but no field, magnetic hardness or energy product is given as a value, since K's sign isn't settled.", "The dipolar part is summed over the spin density of the run without spin–orbit coupling. It leaves out each atom's field on itself, taking an atom to be all the points that lie nearest to it. With touching spheres as the atoms, it would be −0.066 meV per magnetic atom, in place of −0.065.", "In its projected form, r²SCAN sees the spin density only along the direction that is being tested, so a tilt of the spins away from that direction has no exchange field.", "The finest k-mesh has 384 points, with a smearing of 0.05 eV. The directions are compared by their free energies at that smearing. The PAW data and the cutoff, of 594 eV, are the defaults of the DFT code.", "The remaining notes are on the crystal's structure and ground state.", "The magnetic order is undecided, since the lowest states are too close to rank with confidence."]}, "run_times": {"this_property": ["r²SCAN single point (12 atoms, 48 k-points, spin-polarised): 6 s on 8 vCPUs (Intel Xeon).", "NumPy and SciPy, dipolar sum over the spin density: 5 s on 8 vCPUs (Intel Xeon).", "r²SCAN single point with force-theorem magnetic anisotropy, continued from the converged state (12 atoms, 48 k-points, 384-point k-mesh for the non-self-consistent bands, spin-polarised): 38 s on 8 vCPUs (Intel Xeon).", "r²SCAN+SOC single point, 2 runs (12 atoms, 384 k-points, non-collinear): 74 s to 3.7 min each on 8 vCPUs (Intel Xeon).", "Together these used 46 vCPU-minutes."]}}